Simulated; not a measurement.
{"formula": "Mg3MnO2(BO3)2", "space_group": "C2/m", "property": "magnetic ground state among collinear orders", "method": {"name": "r²SCAN+U (U = 1.7 eV on Mn)", "program": "dft", "known_error": "On oxides and halides with a U in our tests, it told rightly whether a magnet has a net moment or is an antiferromagnet in 158 of 184, missed measured ordered moments by 0.3 μB on average, and gave an order to 10 of 11 that really have none. Its competing phases and elements may have used one too. Put on one zero, their energies agreed within 0.13 meV per atom in nine of ten, but about one magnetic run in fifty ended in another state."}, "notes": ["The moments are spins alone, and a site's is that within a sphere whose radius is about 0.4 of its atom's shortest bond.", "A label such as O1 counts that element's sites, in the structure's order.", "In our tests on oxides, the gap in r²SCAN with a U missed measured ones by 0.5 eV on average, and was about as often too wide as too narrow."], "caution": "Some of these results are doubtful; see the notes after them.", "values": {"magnetic_order": "ferromagnetic", "kind_of_order_is_decided_in_this_method": false, "net_moment_μB_per_formula_unit": 3.0, "magnetisation_T": 0.27, "site_moments_μB": {"Mn": 2.78, "O1": -0.05}, "list_of_orders": [{"order": "parallel spins", "energy_meV_per_magnetic_atom": 0}, {"order": "spins opposed in none of the Mn–Mn pairs at 3.00 Å, none at 5.19 Å and all at 8.54 Å", "energy_meV_per_magnetic_atom": 0.0}, {"order": "spins opposed in none of the Mn–Mn pairs at 3.00 Å, all at 5.19 Å and all at 8.54 Å", "energy_meV_per_magnetic_atom": 0.7}, {"order": "spins opposed in none of the Mn–Mn pairs at 3.00 Å, all at 5.19 Å and none at 8.54 Å", "energy_meV_per_magnetic_atom": 0.7}, {"order": "spins opposed in all of the Mn–Mn pairs at 3.00 Å, all at 5.19 Å and half at 8.54 Å", "energy_meV_per_magnetic_atom": 18.7}]}, "structure": {"cell": {"a": 16.804, "b": 3.001, "c": 5.189, "beta": 90.85}, "sites": [["Mg", "2a", 0, 0, 0], ["Mg", "4i", 0.1839, 0, 0.3351], ["Mn", "2d", 0, 0.5, 0.5], ["B", "4i", 0.352, 0, 0.1626], ["O", "4i", 0.0567, 0, 0.3537], ["O", "4i", 0.3088, 0, 0.3815], ["O", "4i", 0.3244, 0, 0.92], ["O", "4i", 0.4376, 0, 0.1851]], "relaxed_in": "r²SCAN+U (U = 1.7 eV on Mn)", "starting_structure": "a guess, made by putting other elements into another crystal's structure, and relaxing or resizing it with learned potentials"}, "ground_state": {"method": "r²SCAN+U", "program": "dft", "energy_above_hull_meV_per_atom": 0}, "notes_on_the_results": {"notes": ["By their coarse meshes of k-points, the list's energies can be several meV off.", "The magnetic order is undecided, since the lowest states are too close to rank with confidence. One of them has opposed spins and no net moment, and the values are for another.", "This is the lowest state found from nine collinear starts. The list's distances and energies, per Mn, are from rougher runs with fewer k-points, on the structure relaxed from parallel spins. With the full k-points, and relaxed only where that promised a gain, the best other state lies within 0.1 meV per Mn of it. The gap depends on the order: in r²SCAN+U and on the same k-points, another state, with opposed spins and no net moment, has a gap that is 0.05 eV wider. The list leaves out further states, from +7.7 up."]}}